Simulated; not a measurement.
{"formula": "Ba2SrCaTe4", "space_group": "P2/m", "property": "band gap under pressure", "method": {"name": "r²SCAN+rVV10, from cells of slightly less and more volume with the shape and atoms relaxed, at 0 K", "program": "dft", "known_error": "In our tests of r²SCAN on nine mostly stiff crystals without moments, the gap's dE/d ln V was on average 1.0 eV from the measured one and its dE/dP 7 meV per GPa, though a soft crystal's error per GPa can be many times that."}, "notes": ["The slopes leave out spin–orbit coupling, which can change them.", "The remaining notes are on the crystal's structure and ground state.", "The gap in r²SCAN+rVV10 is typically 20 to 30% too narrow, by our tests.", "With spin–orbit coupling a gap in r²SCAN+rVV10 is usually too narrow, so it needn't be nearer the real one than the gap without."], "values": {"gap_slope_with_pressure_meV_per_GPa": -66.6, "gap_slope_with_log_volume_eV": 2.36, "least_direct_gap_slope_with_log_volume_eV": 2.35, "hydrostatic_bulk_modulus_GPa": 35.4}, "structure": {"cell": {"a": 8.278, "b": 4.78, "c": 8.295, "beta": 109.43}, "sites": [["Ba", "1a", 0, 0, 0], ["Ba", "1e", 0.5, 0.5, 0], ["Sr", "1f", 0, 0.5, 0.5], ["Ca", "1g", 0.5, 0, 0.5], ["Te", "2m", 0.2498, 0, 0.7326], ["Te", "2n", 0.2625, 0.5, 0.2711]], "relaxed_in": "r²SCAN+rVV10", "starting_structure": "a calculated one from the Alexandria database"}, "ground_state": {"method": "r²SCAN+rVV10", "program": "dft", "energy_above_hull_meV_per_atom": 21, "band_gap_eV": 1.84, "band_gap_with_spin_orbit_eV": 1.58, "magnetic_order": "none"}, "notes_on_the_results": {"notes": ["With 2% less and more volume (steps of 0.02 in ln V), and the shape and atoms relaxed, the pressure changes by +0.74 and −0.68 GPa, which is a bulk modulus of 35.4 GPa. Each 1% of volume changes a by 0.34%, b by 0.34% and c by 0.32%, and the angles too.", "The r²SCAN+rVV10 gap changes by −48 meV when squeezed and by +46 meV when stretched, so dE/d ln V is 2.36 eV and dE/dP is −66.6 meV per GPa.", "The least direct gap changes by −48 meV when squeezed and by +46 meV when stretched, so its dE/d ln V is 2.35 eV and its dE/dP is −66.3 meV per GPa."]}, "run_times": {"this_property": ["r²SCAN+rVV10 relaxation in a fixed cell, 7 runs (8 atoms, 120 k-points): from 10 s (1 step) to 15 s (3 steps) on 16 vCPUs (AMD EPYC), summing to 86 s.", "r²SCAN+rVV10 single point with band energies, 3 runs (8 atoms, 32 k-points, bands at 56 k-points): 9 to 10 s each on 16 vCPUs (AMD EPYC), summing to 28 s.", "Together these used 30 vCPU-minutes."]}}